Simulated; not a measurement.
{"material": "P-3m1 Ti₂O(01-11) on P6/mmm NbAu₂(10-10)", "family": "joints between two conductors", "design": {"substrate": "NbAu2", "film": "Ti2O", "fit": 1}, "method": "One abrupt interface between two stoichiometric slabs in vacuum, at 0 K, with the film strained to the substrate. Indices are on the axes of each space group's standard setting. Each crystal was relaxed beforehand in r²SCAN+rVV10 in VASP. The learned potential PET-MAD ranked its faces and endings, and with D3 chose the arrangement, and but for magnetic metals and some other magnets set the film's thinning and inner displacements and each slab's far face, which DFT holds as they are. r²SCAN+rVV10 in our DFT code (PAW, 480 eV, dipole correction) relaxed up to 6 Å on each side of the interface, and the same atoms of each slab alone, for up to three pairs of endings. The values are those of the pair with the highest work of separation less the cost of its two cuts, which is the potential's less what the bare slabs gain in DFT.", "check_against_measurements": {"summary": "The works were compared with published values for 30 pairs. The 6 pairs of solid elements, whose values rest on estimated surface energies, were 0.27 J/m² off (root mean square), but the 24 of a metal on a carbide, nitride or boride, mostly measured as liquid drops and then raised by 28% (the median by which the solid metals' calculated surface energies exceed their liquids' measured surface tensions), were 1.3 J/m² too high on average, and their differences hardly beat predicting none (1.15 against 1.26 J/m²). The work functions of 41 faces, nearly all of elements, were 0.31 eV off, and 0.11 eV too low on average. Works between other compounds, and the distance, are unchecked. About a fifth of the library was added after this comparison: most of its magnets, ordered alloys and semimetals, every crystal of over 24 atoms, and those with Pr, Nd or a noble gas.", "properties": {"work of separation": {"bar": "missed, with an error in a change of 1.18 J/m², against a bar of 0.45 and 1.44 for predicting no change", "least_change_taken_as_resolved": "1.45 J/m²"}, "contact potential": {"bar": "missed, with an error in a change of 0.41 eV, against a bar of 0.30 and 0.82 for predicting no change", "least_change_taken_as_resolved": "0.45 eV"}}}, "warnings": ["Nothing tests how far the two crystals would react in time, or whether this interface could be grown. Other faces, endings or oxygen contents can give very different values."], "caution": "Some of these results are doubtful; see the notes after them.", "substrate": {"formula": "NbAu2", "space_group": "P6/mmm", "lattice_lengths_A": [4.65, 4.65, 2.733], "face": "(10-10)", "cells_in_the_ending": 1, "outer_planes_before_relaxing": "Nb, Au at 1.3 Å, Au at 2.7 Å", "on_the_relaxed_bare_face": "each element's outermost atom lies at a depth of 0.0 Å for Nb and 0.9 Å for Au", "bare_work_function_eV": 4.08}, "film": {"formula": "Ti2O", "space_group": "P-3m1", "lattice_lengths_A": [2.948, 2.948, 4.814], "face": "(01-11)", "cells_in_the_ending": 1, "outer_planes_before_relaxing": "Ti₂O, Ti₂O at 2.4 Å", "on_the_relaxed_bare_face": "each element's outermost atom lies at a depth of 0.0 Å for O and 0.1 Å for Ti", "note": "The lattice lengths are the unstrained crystal's, and the bare levels the strained film's.", "bare_work_function_eV": 3.62}, "fit": "6 cells of Ti₂O(01-11) on 7 of NbAu₂(10-10), with [1-213] along [1-213], in 89.0 Å² and 171 atoms; the film is strained by −3.3% and −4.5% in the plane and +2.0% along its normal", "values": {"work_of_separation_J_per_m2": 3.87, "shortest_distance_across_A": 2.21, "contact_potential_eV": -0.46}, "standard_errors": {}, "definitions": {"work_of_separation_J_per_m2": "The energy to part the interface into two relaxed slabs, with the film still strained.", "shortest_distance_across_A": "The shortest distance between an atom of the substrate and one of the film.", "contact_potential_eV": "The film's work function less the substrate's, on the bare faces that join."}, "search": ["the learned potential PET-MAD, with D3's dispersion, relaxed 30 placings of 3 pairs of endings, and has a work of separation of 4.25 J/m² for this one", "NbAu₂ ends, before relaxing and in one cell of its face, in Nb, Au at 1.3 Å, Au at 2.7 Å", "Ti₂O ends, before relaxing and in one cell of its face, in Ti₂O, Ti₂O at 2.4 Å"], "other_endings": ["in the same DFT with NbAu₂ ending in Au, Nb at 1.3 Å, Au at 2.7 Å, which ranks 0.47 J/m² behind: contact potential −1.80 eV and work of separation 3.23 J/m², with a bare work function of 5.42 eV for NbAu₂ and Ti–Au nearest across (its joined cell's furthest atom, of Ti, moved 0.89 Å)", "in the same DFT with NbAu₂ ending in Au, Au at 1.3 Å, Nb at 2.7 Å, which ranks 1.29 J/m² behind: contact potential −0.51 eV and work of separation 2.61 J/m², with a bare work function of 4.13 eV for NbAu₂ and O–Au nearest across (its joined cell's furthest atom, of Au, moved 1.20 Å; less sure, for a rearranged bare slab)"], "bonding": "shortest distance across 2.21 Å (O–Nb, the film's atom first); contacts within 1.17 times their covalent radii and 0.7 Å of both atoms' shortest: O–Nb 4.5 per nm² at 2.21–2.39 Å, Ti–Nb 21.4 per nm² at 2.62–3.37 Å, Ti–Au 10.1 per nm² at 2.71–3.10 Å", "structure": {"cell_A": [[2.734, 4.65, 0.0], [-13.667, 9.301, 0.0], [0.0, 0.0, 38.4]], "symbols": "Au Au Nb Au Au Nb Au Au Nb Au Au Nb Au Au Nb Au Au Nb Au Au Nb Au Au Nb Au Au Nb Au Au Nb Au Au Nb Au Au Nb Au Au Nb Au Au Nb Au Au Nb Au Au Nb Au Au Nb Au Au Nb Au Au Nb Au Au Nb Au Au Nb Ti O Ti Ti O Ti Ti O Ti Ti O Ti Ti O Ti Ti O Ti Ti O Ti Ti O Ti Ti O Ti Ti O Ti Ti O Ti Ti O Ti Ti O Ti Ti O Ti Ti O Ti Ti O Ti Ti O Ti Ti O Ti Ti O Ti Ti O Ti Ti O Ti Ti O Ti Ti O Ti Ti O Ti Ti O Ti Ti O Ti Ti O Ti Ti O Ti Ti O Ti Ti O Ti Ti O Ti Ti O Ti Ti O Ti Ti O Ti Ti O Ti Ti O Ti", "substrate_atoms": 63, "positions_from_the_learned_potential_A": [[-9.56, 9.3, 7.0], [-9.56, 11.63, 8.37], [-10.93, 9.31, 9.65], [-9.57, 11.63, 11.04], [-12.3, 9.3, 12.33], [-10.93, 11.63, 13.69], [-9.52, 9.33, 14.94], [-9.59, 11.63, 16.43], [-10.91, 9.17, 17.38], [-6.82, 9.3, 7.0], [-9.56, 6.98, 8.37], [-8.2, 9.31, 9.65], [-9.57, 6.98, 11.04], [-9.57, 9.3, 12.33], [-8.19, 11.63, 13.69], [-6.8, 9.11, 15.05], [-9.41, 6.98, 16.33], [-8.26, 9.48, 17.52], [-4.09, 4.65, 7.0], [-4.1, 6.98, 8.37], [-5.46, 4.66, 9.65], [-4.1, 6.98, 11.04], [-4.1, 9.3, 12.33], [-5.45, 6.98, 13.67], [-4.14, 4.67, 15.04], [-4.19, 7.03, 16.51], [-5.42, 4.66, 17.62], [-6.82, 4.65, 7.0], [-6.83, 6.98, 8.37], [-5.46, 9.31, 9.65], [-6.83, 6.98, 11.04], [-6.83, 9.3, 12.33], [-8.2, 6.97, 13.63], [-6.84, 4.83, 15.06], [-6.8, 7.08, 17.62], [-5.46, 9.42, 17.49], [-1.36, 4.65, 7.0], [-1.36, 6.98, 8.37], [-2.73, 4.66, 9.65], [-1.37, 6.98, 11.04], [-4.1, 4.65, 12.33], [-2.74, 6.99, 13.71], [-1.43, 4.64, 14.99], [-1.43, 6.96, 16.5], [-2.71, 4.56, 17.62], [-12.29, 9.3, 7.0], [-12.3, 11.63, 8.37], [-13.66, 9.31, 9.65], [1.37, 2.33, 11.04], [1.37, 4.65, 12.33], [-0.03, 2.32, 13.71], [-12.31, 9.34, 14.96], [1.33, 2.28, 16.64], [2.69, 4.59, 17.43], [1.38, 4.65, 7.0], [-1.36, 2.33, 8.37], [0.0, 4.66, 9.65], [-1.37, 2.33, 11.04], [-1.37, 4.65, 12.33], [-2.76, 2.32, 13.71], [1.33, 4.6, 14.98], [-1.4, 2.3, 16.51], [-0.05, 4.68, 17.46], [1.89, 4.03, 31.3], [0.15, 3.05, 31.4], [-1.61, 2.04, 31.03], [0.2, 3.28, 29.12], [-1.56, 2.25, 28.94], [-0.58, 0.45, 28.77], [-1.46, 2.59, 26.82], [-0.49, 0.77, 26.66], [0.49, 4.38, 26.5], [-0.4, 1.1, 24.52], [0.57, 4.72, 24.37], [1.55, 2.92, 24.25], [0.69, 5.07, 22.23], [1.66, 3.27, 22.09], [-0.11, 2.21, 21.98], [1.73, 3.63, 19.85], [-10.92, 11.14, 20.02], [-1.68, 1.61, 19.49], [-0.84, 4.8, 31.3], [-2.59, 3.83, 31.4], [-1.61, 7.46, 31.03], [-2.53, 4.05, 29.12], [-4.29, 3.02, 28.94], [-0.58, 5.88, 28.77], [-4.2, 3.37, 26.82], [-0.49, 6.2, 26.66], [-2.24, 5.15, 26.5], [-0.4, 6.53, 24.52], [-2.17, 5.49, 24.37], [-1.19, 3.68, 24.21], [-2.07, 5.84, 22.24], [-1.08, 4.02, 22.11], [-2.86, 2.96, 21.83], [-0.98, 4.39, 20.0], [0.01, 2.58, 19.98], [-1.73, 6.9, 19.36], [-3.58, 5.58, 31.3], [-5.32, 4.6, 31.4], [-4.34, 8.24, 31.03], [-5.26, 4.83, 29.12], [-4.29, 8.45, 28.94], [-3.31, 6.65, 28.77], [-4.2, 8.79, 26.82], [-3.22, 6.97, 26.66], [-4.98, 5.93, 26.5], [-3.14, 7.3, 24.52], [-4.89, 6.26, 24.36], [-3.92, 4.43, 24.18], [-4.83, 6.61, 22.23], [-3.84, 4.77, 22.1], [-2.86, 8.35, 21.81], [-3.77, 5.12, 20.05], [-2.73, 3.35, 19.65], [-4.53, 7.61, 19.42], [-6.31, 6.35, 31.3], [-5.32, 10.03, 31.4], [-7.08, 9.01, 31.03], [-8.0, 5.6, 29.12], [-7.02, 9.22, 28.94], [-6.04, 7.43, 28.77], [-6.93, 9.57, 26.82], [-5.96, 7.75, 26.66], [-7.71, 6.7, 26.5], [-5.87, 8.08, 24.52], [-7.62, 7.04, 24.37], [-6.64, 5.21, 24.19], [-7.59, 7.35, 22.22], [-6.57, 5.54, 22.06], [-5.59, 9.18, 21.92], [-6.56, 5.81, 19.98], [-5.51, 4.0, 19.7], [-7.26, 8.54, 19.81], [-9.04, 7.13, 31.3], [-8.05, 10.81, 31.4], [-9.81, 9.79, 31.03], [-8.0, 11.03, 29.12], [-9.76, 10.0, 28.94], [-8.78, 8.2, 28.77], [-9.66, 10.34, 26.82], [-8.69, 8.52, 26.66], [-10.45, 7.48, 26.5], [-8.6, 8.85, 24.52], [-10.35, 7.82, 24.36], [-6.64, 10.64, 24.25], [-10.26, 8.11, 22.16], [-6.58, 10.96, 22.18], [-8.31, 9.99, 22.0], [-9.25, 6.78, 19.24], [-5.55, 9.5, 19.77], [-10.0, 9.37, 19.8], [-9.04, 12.55, 31.3], [-10.79, 11.58, 31.4], [-12.54, 10.56, 31.03], [-10.73, 11.8, 29.12], [-12.49, 10.77, 28.94], [-11.51, 8.98, 28.77], [-12.4, 11.12, 26.82], [-11.42, 9.3, 26.66], [-10.45, 12.9, 26.5], [-11.34, 9.63, 24.52], [-10.36, 13.25, 24.36], [-9.38, 11.43, 24.27], [-12.96, 8.91, 22.19], [-9.28, 11.76, 22.19], [-11.03, 10.76, 22.03], [-9.29, 12.12, 19.34], [-8.22, 10.36, 19.65], [-12.65, 10.15, 19.69]], "relaxed_positions_A": [[-9.56, 9.3, 7.0], [-9.56, 11.63, 8.37], [-10.93, 9.31, 9.65], [-9.57, 11.63, 11.04], [-12.3, 9.3, 12.33], [-10.93, 11.63, 13.72], [-9.53, 9.32, 14.95], [-9.6, 11.62, 16.44], [-10.94, 9.16, 17.41], [-6.82, 9.3, 7.0], [-9.56, 6.98, 8.37], [-8.2, 9.31, 9.65], [-9.57, 6.98, 11.04], [-9.57, 9.3, 12.33], [-8.19, 11.63, 13.72], [-6.81, 9.17, 15.05], [-9.44, 6.99, 16.35], [-8.29, 9.46, 17.54], [-4.09, 4.65, 7.0], [-4.1, 6.98, 8.37], [-5.46, 4.66, 9.65], [-4.1, 6.98, 11.04], [-4.1, 9.3, 12.33], [-5.45, 6.98, 13.75], [-4.13, 4.66, 15.04], [-4.17, 7.0, 16.53], [-5.39, 4.64, 17.63], [-6.82, 4.65, 7.0], [-6.83, 6.98, 8.37], [-5.46, 9.31, 9.65], [-6.83, 6.98, 11.04], [-6.83, 9.3, 12.33], [-8.2, 6.96, 13.71], [-6.83, 4.76, 15.06], [-6.79, 7.08, 17.58], [-5.47, 9.42, 17.49], [-1.36, 4.65, 7.0], [-1.36, 6.98, 8.37], [-2.73, 4.66, 9.65], [-1.37, 6.98, 11.04], [-4.1, 4.65, 12.33], [-2.75, 6.99, 13.75], [-1.42, 4.62, 14.99], [-1.42, 6.95, 16.52], [-2.67, 4.55, 17.65], [-12.29, 9.3, 7.0], [-12.3, 11.63, 8.37], [-13.66, 9.31, 9.65], [1.37, 2.33, 11.04], [1.37, 4.65, 12.33], [-0.02, 2.3, 13.73], [-12.32, 9.33, 14.97], [1.33, 2.27, 16.65], [2.68, 4.58, 17.47], [1.38, 4.65, 7.0], [-1.36, 2.33, 8.37], [0.0, 4.66, 9.65], [-1.37, 2.33, 11.04], [-1.37, 4.65, 12.33], [-2.75, 2.31, 13.74], [1.33, 4.58, 14.99], [-1.4, 2.28, 16.52], [-0.05, 4.65, 17.5], [1.91, 4.06, 31.32], [0.16, 3.09, 31.42], [-1.59, 2.07, 31.05], [0.22, 3.31, 29.15], [-1.54, 2.28, 28.96], [-0.56, 0.48, 28.8], [-1.45, 2.62, 26.85], [-0.47, 0.8, 26.69], [0.5, 4.41, 26.53], [-0.39, 1.13, 24.55], [0.59, 4.74, 24.39], [1.57, 2.94, 24.27], [0.71, 5.1, 22.24], [1.68, 3.29, 22.11], [-0.1, 2.23, 22.0], [1.75, 3.63, 19.91], [-10.92, 11.14, 20.03], [-1.68, 1.59, 19.52], [-0.83, 4.83, 31.32], [-2.57, 3.86, 31.42], [-1.59, 7.49, 31.05], [-2.51, 4.08, 29.15], [-4.27, 3.05, 28.96], [-0.56, 5.91, 28.8], [-4.18, 3.4, 26.85], [-0.47, 6.23, 26.69], [-2.23, 5.18, 26.53], [-0.39, 6.56, 24.55], [-2.15, 5.52, 24.38], [-1.18, 3.7, 24.23], [-2.06, 5.87, 22.25], [-1.07, 4.04, 22.12], [-2.85, 2.99, 21.86], [-0.97, 4.39, 20.02], [0.02, 2.58, 19.98], [-1.75, 6.88, 19.37], [-3.56, 5.61, 31.32], [-5.3, 4.64, 31.42], [-4.33, 8.27, 31.05], [-5.25, 4.86, 29.15], [-4.27, 8.48, 28.96], [-3.3, 6.68, 28.8], [-4.18, 8.82, 26.85], [-3.21, 7.01, 26.69], [-4.96, 5.96, 26.53], [-3.12, 7.33, 24.55], [-4.88, 6.29, 24.37], [-3.91, 4.46, 24.2], [-4.83, 6.63, 22.23], [-3.83, 4.8, 22.12], [-2.86, 8.38, 21.85], [-3.78, 5.1, 20.05], [-2.73, 3.34, 19.72], [-4.52, 7.62, 19.46], [-6.29, 6.38, 31.32], [-5.3, 10.06, 31.42], [-7.06, 9.04, 31.05], [-7.98, 5.63, 29.15], [-7.01, 9.25, 28.96], [-6.03, 7.46, 28.8], [-6.92, 9.6, 26.85], [-5.94, 7.78, 26.69], [-7.7, 6.73, 26.53], [-5.85, 8.11, 24.55], [-7.6, 7.06, 24.39], [-6.63, 5.24, 24.22], [-7.59, 7.39, 22.21], [-6.58, 5.57, 22.08], [-5.59, 9.19, 21.96], [-6.54, 5.81, 19.97], [-5.51, 3.99, 19.74], [-7.25, 8.54, 19.83], [-9.03, 7.16, 31.32], [-8.04, 10.84, 31.42], [-9.79, 9.82, 31.05], [-7.98, 11.06, 29.15], [-9.74, 10.03, 28.96], [-8.76, 8.23, 28.8], [-9.65, 10.37, 26.85], [-8.68, 8.56, 26.69], [-10.43, 7.51, 26.53], [-8.59, 8.88, 24.55], [-10.34, 7.85, 24.39], [-6.63, 10.67, 24.28], [-10.25, 8.15, 22.18], [-6.56, 10.98, 22.22], [-8.29, 10.01, 22.03], [-9.26, 6.76, 19.21], [-5.54, 9.51, 19.77], [-9.98, 9.35, 19.83], [-9.03, 12.58, 31.32], [-10.77, 11.61, 31.42], [-12.53, 10.59, 31.05], [-10.71, 11.83, 29.15], [-12.47, 10.8, 28.96], [-11.5, 9.01, 28.8], [-12.38, 11.15, 26.85], [-11.41, 9.33, 26.69], [-10.43, 12.93, 26.53], [-11.32, 9.66, 24.55], [-10.34, 13.27, 24.39], [-9.37, 11.45, 24.3], [-12.93, 8.94, 22.2], [-9.26, 11.78, 22.21], [-11.01, 10.78, 22.06], [-9.29, 12.14, 19.39], [-8.21, 10.37, 19.69], [-12.64, 10.15, 19.74]], "largest_force_eV_per_A": 0.039}, "notes_on_the_results": {"warnings": ["The joined cell has rearranged, moving an atom of Au in NbAu₂ by 1.2 Å, and another search could end elsewhere."]}, "run_times": ["structure search with the learned potential PET-MAD and D3 (171 atoms): 206 s on 16 vCPUs (AMD EPYC).", "r²SCAN+rVV10 relaxation of a slab in our DFT code, 7 runs (63 to 171 atoms): 66 to 1,514 s each on 16 vCPUs (AMD EPYC).", "r²SCAN+rVV10 single point of a slab in our DFT code, 7 runs (63 to 171 atoms): 63 to 733 s each on 16 vCPUs (AMD EPYC)."]}